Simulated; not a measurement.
{"formula": "Eu4CmS5", "space_group": "I4/mmm", "property": "relaxed structure and formation energy", "method": {"name": "r²SCAN", "program": "dft", "known_error": "On compounds of Pa to Cm in our tests, with or without rVV10, it missed over 50 measured formation enthalpies by 0.07 to 0.08 eV per atom and 147 volumes by 2.2% on average."}, "notes": ["DFT took every step of the relaxation. No distortion of lower symmetry was looked for, except any that an order of spins or orbitals brings, so the crystal may be unstable against one.", "The values with spin–orbit coupling rest on a further run, with no atom moved and the spins started along c. All the others leave it out. With Pa to Cm we haven't tested the coupling's effect on the formation energy against measurement, and it can differ much between functionals and between programs.", "The hull is built from a list of measured and predicted phases of these elements, in the same method. Most of those were relaxed by a learned potential and then loosely by DFT, which in a few left the potential's cell as it was.", "In our tests the cohesive energies of Th to Cm missed by up to 1 eV per atom.", "The density takes Cm's mass number as 247.", "The states at the Fermi level are averaged over about 0.1 eV.", "A label such as Eu1 counts that element's sites, in the structure's order.", "Our list of phases has no other structure of this formula, so none was compared.", "Nearly all the compounds of Cm from which the hull is built are copies of like elements' compounds, so a missing competing phase is likelier than usual.", "r²SCAN puts Eu's filled 4f levels too high, which narrows the gap of a compound of divalent Eu or closes it, and its volume can be 5% too small.", "Curium has no stable isotope, so this crystal is radioactive.", "r²SCAN can choose the wrong magnetic order in a metal."], "caution": "Some of these results are doubtful; see the notes after them.", "structure": {"cell": {"a": 4.11, "c": 29.066}, "sites": [["Eu", "4e", 0, 0, 0.1995], ["Eu", "4e", 0, 0, 0.4004], ["Cm", "2a", 0, 0, 0], ["S", "2b", 0, 0, 0.5], ["S", "4e", 0, 0, 0.0975], ["S", "4e", 0, 0, 0.3003]], "relaxed_in": "r²SCAN", "before_relaxation": {"source": "a guess, made by putting other elements into another crystal's structure, with its cell estimated from like compounds, by learned potentials and a fit to DFT's volumes", "space_group": "I4/mmm", "cell": {"a": 4.1, "c": 28.981}, "sites": [["Eu", "4e", 0, 0, 0.1994], ["Eu", "4e", 0, 0, 0.4007], ["Cm", "2a", 0, 0, 0], ["S", "2b", 0, 0, 0.5], ["S", "4e", 0, 0, 0.0972], ["S", "4e", 0, 0, 0.3004]]}}, "values": {"formation_energy_eV_per_atom": -2.381, "energy_above_hull_meV_per_atom": 12, "cohesive_energy_eV_per_atom": 5.11, "band_gap_eV": 0.0, "states_at_fermi_level_per_eV_per_atom": 0.25, "unenhanced_sommerfeld_coefficient_mJ_per_K2_per_mol_of_atoms": 0.59, "density_g_per_cm3": 6.87, "volume_Å3_per_atom": 24.55, "magnetic_order": "ferrimagnetic", "kind_of_order_is_decided_in_this_method": false, "net_moment_μB_per_formula_unit": 20.88, "formation_energy_with_spin_orbit_eV_per_atom": -2.378, "band_gap_with_spin_orbit_eV": 0.0, "states_at_fermi_level_with_spin_orbit_per_eV_per_atom": 0.37, "dimensions_of_bonding": 3, "is_polar": false, "nearest_neighbours_Å": {"Cm–S": 2.83, "Eu–S": 2.89}, "neighbours": {"Eu1": "6 S (4 at 2.91, 1 at 2.93 and 1 at 2.96 Å) [EuS₆ octahedron]", "Eu2": "6 S (1 at 2.89 and 5 at 2.91 Å) [EuS₆ octahedron]", "Cm": "6 S (2 at 2.83 and 4 at 2.91 Å) [CmS₆ octahedron]", "S1": "2 Eu at 2.89 Å and 4 Cm at 2.91 Å", "S2": "1 Cm at 2.83 Å and 5 Eu (4 at 2.91 and 1 at 2.96 Å)", "S3": "6 Eu (5 at 2.91 and 1 at 2.93 Å)"}, "lowest_mixture_of_other_formulas": [{"formula": "EuS", "space_group": "Fm-3m", "share_of_atoms": 0.8, "formation_energy_eV_per_atom": -2.456, "structure_is_from": "the Materials Project"}, {"formula": "CmS", "space_group": "Fm-3m", "share_of_atoms": 0.2, "formation_energy_eV_per_atom": -2.145, "structure_is_by_analogy": true}], "energy_above_that_mixture_meV_per_atom": 12}, "notes_on_the_results": {"notes": ["Through its 6 S, Eu1 shares edges with 12 Eu, and corners with 5 Eu (Eu–S–Eu 180°) and 1 Cm. Through its 6 S, Eu2 shares edges with 8 Eu and 4 Cm, and corners with 6 Eu (Eu–S–Eu 178 to 180°). Through its 6 S, Cm shares edges with 8 Eu and 4 Cm, and corners with 2 Eu and 4 Cm (Cm–S–Cm 180°).", "The formation energy is relative to distorted bcc Eu (antiferromagnetic in r²SCAN), antiferromagnetic distorted double hcp Cm and orthorhombic S₈.", "The relaxed crystal is itself among the listed phases, one built by analogy with a form of Eu₄TbS₅.", "The magnetic order is undecided, since the lowest states are too close to rank with confidence.", "Its electrons could fill whole bands, but these overlap the next by at least 1.98 eV."]}, "run_times": {"relaxation_and_ground_state": ["r²SCAN single point, 12 runs (10 atoms, spin-polarised): from 23 s (49 k-points) to 4.5 min (144 k-points, light settings) on 4 vCPUs (AMD EPYC), summing to 15 min.", "r²SCAN single point, 15 runs (spin-polarised): from 15 s to 38 s (both of those: 20 atoms, 72 k-points, light settings) on 16 vCPUs (AMD EPYC), summing to 5.3 min.", "r²SCAN relaxation (10 atoms, 243 k-points, spin-polarised, 4 steps): 39 s on 16 vCPUs (AMD EPYC).", "r²SCAN single point with band energies (10 atoms, 400 k-points, bands at 106 k-points, spin-polarised): 37 s on 16 vCPUs (AMD EPYC).", "r²SCAN single point with density of states (10 atoms, 81 k-points, 648-point k-mesh for the density of states, spin-polarised): 20 s on 16 vCPUs (AMD EPYC).", "r²SCAN+SOC single point with density of states (10 atoms, 81 k-points, 648-point k-mesh for the density of states): 3.4 min on 16 vCPUs (AMD EPYC).", "Together these used 3.8 vCPU-hours."]}}